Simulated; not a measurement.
{"molecule": "Pd(MeCp)(allyl)", "what": "The cross section and rate for the ionisation of (allyl)(methylcyclopentadienyl)palladium by electrons, with its polarisability, in the gas", "formula": "C9H12Pd", "ligands": {"MeCp": "methylcyclopentadienyl", "allyl": "allyl"}, "about": "Each species is calculated as one molecule in vacuum, in its lowest form found. Molecules are chosen to fill series, and some have never been made.", "series": ["The ions of M(MeCp)(allyl), in the gas", "The ions of Pd(allyl)X, in the gas"], "method": {"structure": "The lowest form found of the neutral, a singlet, from starts that the learned potential OrbMol-v2 proposed. It was relaxed in ωB97X-D3(BJ), in PySCF.", "cross_section": "The binary-encounter-Bethe (BEB) model of Kim and Rudd (Phys. Rev. A 50, 3954), a formula with no fitted constant, on the binding and kinetic energies of Hartree–Fock orbitals from PySCF 2.15.1. Those are in def2-TZVP. The level with the largest share (96%) of the orbital that ωB97X-D3(BJ)'s ion lacks is moved to ωB97M-V's vertical ionisation energy, as is any that lies above that, and the others keep Hartree–Fock's energies, which are often too deep. The rates depend strongly on those levels, so they're rougher than the peak. It's the total over all the ions that a collision gives, but leaves out excitation followed by autoionisation. Orbitals of like energies are listed together. Atoms beyond Ne have that basis uncontracted, and SBKJC core potentials, after Huo and Kim (Chem. Phys. Lett. 319, 576). Ionisation from those cores is left out.", "on_G₀W₀'s_levels": "The same sum, on ωB97X-D3(BJ)'s orbitals in that basis, with their binding energies from PySCF's G₀W₀ (density-fitted, by analytic continuation), and with no level moved. Each estimates a band of the photoelectron spectrum, without spin–orbit coupling, though beyond about 20 eV a real band often breaks up into satellites. Levels that DFT puts deeper than 40 eV only keep DFT's energies, and are marked so. A level's make-up is Löwdin's, in the free atoms' orbitals.", "dipole_and_polarisability": "ωB97M-V without its VV10 term, in PySCF, with all electrons in x2c-TZVPPall and diffuse functions. The polarisability is the electronic part alone, from the dipole in small static fields."}, "checks_against_measurements": ["On 1 measured peak cross section of a transition metal's compound, BEB on Hartree–Fock's levels is off by 0.30 Å² (2.0%), but that is too few to judge. BEB on G₀W₀'s levels is off by 9.7%.", "The rates, and the cross sections away from the peak, aren't checked.", "On 23 measured first photoelectron bands of transition metals' compounds (mostly closed shells), G₀W₀ is off by a mean of 0.25 eV (2.6%) and at most 0.7 eV, which passes the limit of 5% that was set beforehand. Their deeper levels aren't checked.", "On 16 measured polarisabilities (of hydrides, halides, three metallocenes and OsO4), ωB97M-V is off by a mean of 0.31 Å³ (3.6%), which passes the limit of 6% that was set beforehand, as do its trends. It had no case like this one, so this counts as unchecked."], "vertical_ionisation_energy_eV": {"ωB97M-V": 7.06, "PBE0-D3(BJ)": 6.94, "r²SCAN-D4": 6.85, "B2GP-PLYP-D3(BJ)": 7.0}, "Hartree–Fock_orbitals_[binding_eV,kinetic_eV,electrons]": [[7.4, 39.0, 2, "moved to the ionisation energy"], [7.8, 29.3, 2], [10.8, 58.1, 2], [11.3, 51.1, 2], [12.0, 78.9, 2], [12.1, 51.3, 2], [12.2, 70.2, 2], [12.6, 66.4, 2], [13.3, 37.5, 2], [13.8, 39.0, 2], [13.9, 34.4, 2], [14.3, 35.2, 2], [14.8, 33.6, 4], [15.3, 32.3, 2], [15.5, 28.4, 2], [15.8, 29.4, 2], [16.3, 32.5, 2], [18.0, 29.4, 2], [18.4, 32.4, 2], [19.4, 33.2, 2], [20.0, 35.0, 2], [21.0, 33.1, 2], [24.1, 39.0, 2], [25.1, 38.2, 2], [25.9, 41.3, 2], [27.3, 37.6, 2], [29.7, 40.0, 2], [31.6, 37.8, 2], [69.1, 70.4, 6], [108.5, 44.8, 2], [305.7, 435.9, 18]], "BEB_cross_section_Å²": {"8 eV": 0.306, "10 eV": 1.36, "12 eV": 2.44, "15 eV": 4.84, "20 eV": 10.1, "30 eV": 18.0, "50 eV": 24.8, "70 eV": 26.3, "100 eV": 25.7, "200 eV": 20.6, "500 eV": 12.2, "1000 eV": 7.45}, "its_peak": {"eV": 76, "Å²": 26.3}, "BEB_rate_coefficient_for_Maxwellian_electrons_m³_per_s": {"kT = 2 eV": {"value": 1.5e-15, "with_the_methods'_highest_and_lowest_ionisation_energies": [1.5e-15, 1.7e-15]}, "kT = 3 eV": {"value": 8.3e-15, "with_the_methods'_highest_and_lowest_ionisation_energies": [8.3e-15, 8.7e-15]}, "kT = 5 eV": {"value": 4.2e-14, "with_the_methods'_highest_and_lowest_ionisation_energies": [4.2e-14, 4.3e-14]}, "kT = 10 eV": {"value": 1.9e-13, "with_the_methods'_highest_and_lowest_ionisation_energies": [1.9e-13, 1.9e-13]}}, "on_G₀W₀'s_levels": {"G₀W₀_levels_[binding_eV,kinetic_eV,electrons,make-up]": [[7.0, 46.8, 2, "75% C 2p, 21% Pd 4d"], [7.9, 31.4, 2, "93% C 2p"], [8.9, 70.4, 2, "76% Pd 4d"], [9.3, 80.4, 2, "93% Pd 4d"], [9.7, 76.9, 2, "87% Pd 4d"], [10.2, 60.9, 2, "58% Pd 4d, 37% C 2p"], [10.8, 53.7, 2, "51% C 2p, 43% Pd 4d"], [11.2, 35.5, 2, "76% C 2p"], [12.2, 36.9, 2, "71% C 2p, 25% H 1s"], [12.5, 39.6, 2, "85% C 2p"], [12.8, 31.0, 2, "73% C 2p, 21% H 1s"], [13.0, 34.6, 2, "73% C 2p, 23% H 1s"], [13.4, 35.6, 4, "64% C 2p, 26% H 1s"], [13.9, 32.3, 2, "58% C 2p, 28% H 1s"], [14.4, 28.4, 4, "67% C 2p, 24% H 1s"], [14.8, 32.4, 2, "68% C 2p, 23% H 1s"], [16.4, 31.5, 4, "60% C 2p, 24% H 1s"], [17.3, 32.7, 2, "51% C 2p, 25% H 1s"], [17.7, 35.7, 2, "51% C 2p, 23% C 2s"], [18.7, 33.7, 2, "35% C 2p, 32% H 1s"], [20.9, 40.0, 2, "46% C 2s, 30% C 2p"], [21.9, 40.7, 4, "52% C 2s, 26% C 2p"], [23.5, 38.4, 2, "57% C 2s, 23% C 2p"], [25.3, 40.8, 2, "66% C 2s"], [26.5, 38.4, 2, "64% C 2s, 24% C 2p"], [60.5, 70.9, 6, "99% Pd 4p", "DFT's"], [95.8, 45.4, 2, "97% Pd 4s", "DFT's"], [279.7, 435.5, 18, "99% C 1s", "DFT's"]], "BEB_cross_section_Å²": {"8 eV": 0.255, "10 eV": 1.41, "12 eV": 3.12, "15 eV": 6.67, "20 eV": 13.2, "30 eV": 22.4, "50 eV": 29.6, "70 eV": 31.0, "100 eV": 30.0, "200 eV": 23.8, "500 eV": 14.0, "1000 eV": 8.49}, "its_peak": {"eV": 72, "Å²": 31.0}, "BEB_rate_coefficient_for_Maxwellian_electrons_m³_per_s": {"kT = 2 eV": 1.8e-15, "kT = 3 eV": 1e-14, "kT = 5 eV": 5.3e-14, "kT = 10 eV": 2.4e-13}, "agreement": "Its first level, at 7.04 eV, is within 1% of ωB97M-V's vertical ionisation energy. Its peak is 18% above that on Hartree–Fock's levels, and its rate at kT = 3 eV is 25% above theirs."}, "in_ωB97M-V": {"dipole_moment_D": 1.16, "mean_polarisability_Å³": 20.8}, "atoms_in_ωB97X-D3(BJ)_Å": "Pd 0.000 0.000 0.000; C 1.100 -1.006 1.740; C 0.460 -2.017 0.956; C 1.145 -3.156 0.253; C -0.968 -1.891 1.154; C -1.203 -0.756 1.938; C 0.079 -0.165 2.260; H 2.175 -0.877 1.861; H 0.571 -3.485 -0.625; H 1.251 -4.023 0.928; H 2.151 -2.866 -0.085; H -1.721 -2.549 0.718; H -2.174 -0.359 2.234; H 0.230 0.707 2.896; C -0.142 1.981 -0.737; C -0.503 1.032 -1.729; C 0.466 0.048 -2.059; H -0.914 2.641 -0.328; H 0.880 2.374 -0.704; H -1.547 0.916 -2.039; H 1.525 0.322 -2.111; H 0.169 -0.801 -2.683", "run_times": ["ωB97X-D3(BJ) relaxations of a neutral species, with its vibrations, and its single points in four functionals and with spin–orbit coupling, and its ions at that structure, its Hartree–Fock orbitals and its dipole in small fields, in PySCF (22 atoms): 1,627 s on 16 vCPUs (AMD EPYC).", "ωB97X-D3(BJ) single points of a neutral and its cation, with the neutral's Hartree–Fock orbitals and G0W0 levels, in PySCF (22 atoms): 122 s on 16 vCPUs (AMD EPYC)."]}